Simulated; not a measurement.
{"property": "formation energy and charge levels of a defect in a 2D semiconductor or insulator", "host": "monolayer WS₂ (2H) under 2% biaxial tension", "formula": "WS2", "defect": "Ni on a site of W", "symbol": "Ni_W", "series": ["Atoms on a site of W, in monolayer WS₂ under 2% biaxial tension, with what is put in changing", "Ni_W in monolayer WS₂, with the biaxial strain changing"], "method": "Plane-wave PAW DFT in our DFT code, on a free-standing monolayer that repeats only in its plane, with no symmetry and no vibrations. r²SCAN+rVV10 made 103 rough relaxations in a cell of 48 sites at one k-point, from different sites, remade bonds, random moves and net spins, and from the lowest neutral shapes among 120 relaxations in a learned potential. The search had no starts from the learned potential PET-MAD. In 3,051 other cases its starts gave a neutral form over 0.1 eV (4% of a typical gap) below the other first starts' in 1.0%, and such a form of another defect in 2.4%. That test covered only neutral states. r²SCAN+rVV10 relaxed the lowest few at each charge in the main cell of 108 sites at Γ, and HSE06, which has no dispersion here, relaxed the lowest few of those, and each charge's shape at the next. r²SCAN+rVV10 also tried HSE06's lowest. rev-vdW-DF2 relaxed only r²SCAN+rVV10's lowest, or failing that HSE06's. Each of these three functionals has its own lattice, which is strained and held. Forces were brought under 0.025 eV/Å. The charges from −2 to +2 were tried. The screened hybrid is a single point on HSE06's structure. It is r²SCAN with a share of exact exchange that follows the sheet's calculated screening, from 6% at short range to 100% at long range. Spin–orbit coupling is only in the values that name it, which are single points with any moment along the normal. Each listed charge's lowest state in the main cell was tested by our DFT code's search for lower electronic states. A charged cell is corrected to a lone defect by our own form of the dielectric-slab correction (after Komsa and others, Phys. Rev. X 4, 031044), with r²SCAN+rVV10's static polarisabilities and the far atoms' potentials.", "lab_check_and_known_error": "This kind missed its lab check for levels, sites and ionisation energies, and passed it for the type of doping. The levels were measured by tunnelling in Mo and W dichalcogenides on substrates, while these sheets are free, and are themselves uncertain by 0.1 to 0.35 eV. With spin–orbit shifts added, HSE06's one-electron levels missed 21 measured depths by 0.30 eV on average (14% of the gap, against a mark of 10%), mostly by being shallower, and ordered 87% of clearly different pairs rightly. Its charge transition levels missed 12 by 0.29 eV (15%), the screened hybrid's by 0.27 (14%), and both ordered only 55% rightly. HSE06 had the measured type of doping in 24 of 26 cases, and the site, shape or spin in 10 of 14, some of them measured on thicker crystals, and two hosts' ionisation energies missed by 3% on average. Before doubtful measurements were set aside those were 25 of 29, 10 of 15 and, for three hosts, 6%. No formation energy was checked against a measurement. In r²SCAN+rVV10, and mostly in Mo and W dichalcogenides, a cell about twice as large moved formation energies and levels by 0.02 eV on average (under 1% of the mean energy or gap), though a shallow carrier's can move by 0.2. In that functional VASP repeated 49 formation energies to 0.02 eV on average (0.7% of their mean size), and 99 levels to under 0.01 eV (0.3% of the gap). In 59 cases from across this kind, a search with three times the starts found an HSE06 state that was over 0.1 eV lower (4% of a typical gap) at 10 of 195 charges, by up to 0.85 eV, though at none in a Mo or W dichalcogenide.", "definitions": "A defect counts as named while its guests stay near their sites and no other atom leaves its own by most of a bond. Other defects of the same atoms, such as swaps, weren't searched in full. Charge transition levels are thermodynamic, between the lowest shapes and spins found at each charge, and include the weakly screened energy of charging a sheet in vacuum. Of the band gaps, only the screened hybrid's and G₀W₀'s have that energy too, so a level just beyond another method's edge (a negative depth) can be inside a free sheet's gap. The screened hybrid's depths can be a few tenths of an eV too large, as its gap is mostly wider than G₀W₀'s and lacks spin–orbit coupling. A substrate or a dielectric would narrow the gap, and make donors and acceptors shallower. A carrier spreads over the cell if its mean weight on the outer half of the atoms is over 60% of that on all. A charge that is only such a carrier isn't counted, and a method that doesn't hold a charge has no value for its levels. A defect that is positive at mid-gap acts as a donor, and one that is negative as an acceptor, while a neutral one may still be a deep trap. There two charges are given where a level lies within 0.1 eV, and a neutral defect's spread carrier counts as given up. The screening length is 2π times the in-plane polarisability. One-electron levels are Kohn–Sham eigenvalues above that method's valence band, aligned by the far atoms with no charge correction. They're among the ten bands on either side of the last filled one, less those that spread over the cell. Without spin or spin–orbit coupling each holds two electrons. HSE06's solid reservoirs have r²SCAN+rVV10's cells, which are scaled to its own minimum unless they hold layers, chains or molecules. In a limit that is rich in one of the host's elements, the monolayer sets the other's, and no further compound is considered. A method in which the monolayer is unstable against its elements has no such limits. Heights count from the bent sheet, and nearest atoms are in Å from the defect's middle, with z along the normal. Moments are Hirshfeld's. A small v is a vacancy.", "notes": ["The functionals differ over magnetic metals, and HSE06 suits them least, so formation energies from metallic Ni are less sure, though the levels don't rest on that. In HSE06, r²SCAN+rVV10 and rev-vdW-DF2 that metal has 0.9, 0.7 and 0.6 μB, and a cohesion of 3.4, 4.8 and 4.9 eV an atom.", "Ni_W(+1) has another spin within 0.05 eV in HSE06, so its spin is undecided.", "Ni_W(0) has another spin within 0.05 eV in HSE06, so its spin is undecided.", "Ni_W(0) has opposed moments in HSE06, which favours them, so it may be a broken-symmetry stand-in for the true spin state. Its largest moment is 0.4 μB there, and 0.3 in r²SCAN+rVV10.", "Ni_W(-1) is counted, in r²SCAN+rVV10 and the runs that start from it, with a net spin of 1 μB and another shape. There: One Ni lies 0.75 Å sideways from a site of W, with 4 S at 2.21 Å and 4 W at 2.72 (×2) and 3.35 (×2) Å. From it, that site's other neighbours are 2 S at 3.16 Å.", "Ni_W(-1) has another spin within 0.05 eV in HSE06, so its spin is undecided.", "Ni_W(-2) is counted, in r²SCAN+rVV10 and the runs that start from it, with a net spin of 0 μB and another shape. There: One Ni lies 0.79 Å sideways from a site of W, with 4 S at 2.20 Å and 4 W at 2.69 (×2) and 3.38 (×2) Å. From it, that site's other neighbours are 2 S at 3.21 Å.", "Ni_W(-2) has another spin within 0.05 eV in HSE06, so its spin is undecided.", "In r²SCAN+rVV10 the level to the charge +2 lies well inside the valence band, and isn't listed."], "host_values": {"lattice_constants_Å": {"HSE06": [3.222], "r²SCAN+rVV10": [3.233], "rev-vdW-DF2": [3.237]}, "bonds_in_HSE06_Å": {"W–S": [2.41]}, "band_gap_eV": {"HSE06": 1.87, "screened hybrid": 2.42, "r²SCAN+rVV10": 1.47, "rev-vdW-DF2": 1.45, "r²SCAN+rVV10 with spin–orbit coupling": 1.43}, "valence_band_from_the_vacuum_eV": {"HSE06": -6.02, "screened hybrid": -6.32, "r²SCAN+rVV10": -5.82, "rev-vdW-DF2": -5.87, "r²SCAN+rVV10 with spin–orbit coupling": -5.79}, "static_screening_length_in_r²SCAN+rVV10_Å": 39.2, "formation_energy_eV_per_formula_unit": {"HSE06": -2.7, "r²SCAN+rVV10": -2.51, "rev-vdW-DF2": -2.45}}, "formation_energy_when_neutral_eV": {"from fcc Ni and bcc W": {"HSE06": 4.5, "r²SCAN+rVV10": 4.17, "rev-vdW-DF2": 4.1}, "on the two limits": "They are lower bounds, since a guest's own compounds with the host's elements may form first, which can raise them by several eV.", "W-rich, with Ni from fcc Ni": {"HSE06": 4.5, "r²SCAN+rVV10": 4.17, "rev-vdW-DF2": 4.1}, "S-rich, with Ni from fcc Ni": {"HSE06": 1.79, "r²SCAN+rVV10": 1.66, "rev-vdW-DF2": 1.65}}, "charge_with_the_Fermi_level_at_mid_gap": {"HSE06": "0", "screened hybrid": "0", "r²SCAN+rVV10": "0", "rev-vdW-DF2": "0"}, "charges_stable_within_the_gap": {"HSE06": [1, 0, -1], "screened hybrid": [1, 0, -1]}, "charge_transition_levels": [{"transition": "(+1/0)", "from_the_vacuum_eV": {"HSE06": -5.84, "screened hybrid": -5.85, "r²SCAN+rVV10": -5.82, "rev-vdW-DF2": -5.88, "r²SCAN+rVV10 with spin–orbit coupling": -5.8}, "above_the_valence_band_eV": {"HSE06": 0.18, "screened hybrid": 0.47, "r²SCAN+rVV10": -0.01, "rev-vdW-DF2": -0.01, "r²SCAN+rVV10 with spin–orbit coupling": -0.01}, "below_the_conduction_band_eV": {"HSE06": 1.69, "screened hybrid": 1.95, "r²SCAN+rVV10": 1.48, "rev-vdW-DF2": 1.46, "r²SCAN+rVV10 with spin–orbit coupling": 1.43}}, {"transition": "(0/-1)", "caution": "Some of these results are doubtful; see the notes after them.", "from_the_vacuum_eV": {"HSE06": -4.92, "screened hybrid": -4.74, "r²SCAN+rVV10": -4.77, "rev-vdW-DF2": -4.76, "r²SCAN+rVV10 with spin–orbit coupling": -4.75}, "above_the_valence_band_eV": {"HSE06": 1.11, "screened hybrid": 1.58, "r²SCAN+rVV10": 1.05, "rev-vdW-DF2": 1.11, "r²SCAN+rVV10 with spin–orbit coupling": 1.04}, "below_the_conduction_band_eV": {"HSE06": 0.77, "screened hybrid": 0.84, "r²SCAN+rVV10": 0.42, "rev-vdW-DF2": 0.34, "r²SCAN+rVV10 with spin–orbit coupling": 0.39}, "notes_on_the_results": {"caution": ["At the charge -1, r²SCAN+rVV10 has another shape or spin than HSE06, and rev-vdW-DF2 starts from that."]}}, {"transition": "(-1/-2)", "from_the_vacuum_eV": {"HSE06": -3.78, "screened hybrid": -3.77, "r²SCAN+rVV10": -3.82, "rev-vdW-DF2": -3.87, "r²SCAN+rVV10 with spin–orbit coupling": -3.8}, "above_the_valence_band_eV": {"HSE06": 2.25, "screened hybrid": 2.55, "r²SCAN+rVV10": 2.0, "rev-vdW-DF2": 2.0, "r²SCAN+rVV10 with spin–orbit coupling": 1.99}, "below_the_conduction_band_eV": {"HSE06": -0.37, "screened hybrid": -0.13, "r²SCAN+rVV10": -0.53, "rev-vdW-DF2": -0.55, "r²SCAN+rVV10 with spin–orbit coupling": -0.56}, "notes_on_the_results": {"caution": ["At the charge -1, r²SCAN+rVV10 has another shape or spin than HSE06, and rev-vdW-DF2 starts from that. At the charge -2, r²SCAN+rVV10 has another shape or spin than HSE06, and rev-vdW-DF2 starts from that."]}}], "agreement_of_the_methods": "HSE06, r²SCAN+rVV10 and rev-vdW-DF2 agree on the sign of the formation energy from the elements, and span 0.40 eV, or 9% of the largest. HSE06, screened hybrid, r²SCAN+rVV10 and rev-vdW-DF2 agree on its charge at mid-gap. From the vacuum, the 4 functionals' (+1/0) levels span 0.06 eV, or 3% of HSE06's gap. From the vacuum, the 4 functionals' (0/-1) levels span 0.18 eV, or 10% of HSE06's gap. From the vacuum, the 4 functionals' (-1/-2) levels span 0.10 eV, or 5% of HSE06's gap.", "states": [{"charge": 1, "method": "HSE06", "net_spin_μB": 1, "structure": "One Ni lies 0.17 Å along the normal and 0.58 Å sideways from a site of W, with 5 S at 2.22 (×3), 2.24 and 2.63 Å and 4 W at 2.81, 2.83, 3.29 and 3.37 Å. From it, that site's other neighbours are 1 S at 3.32 Å.", "largest_moments_μB": ["W 0.33", "W 0.32", "W 0.13", "Ni 0.06"], "Bader_charges_e": ["Ni +0.55"], "one_electron_levels_in_the_gap_eV": {"HSE06": ["0.06: up, filled, 64% on W, 33% on S", "0.81: up, empty, 56% on W, 39% on S, 6% on Ni", "0.99: up, empty, 53% on W, 33% on S, 14% on Ni", "1.65: up, empty, 51% on S, 34% on Ni, 15% on W", "0.84: down, empty, 62% on W, 34% on S", "0.97: down, empty, 49% on W, 37% on S, 14% on Ni", "1.26: down, empty, 62% on W, 32% on S, 6% on Ni", "1.74: down, empty, 55% on S, 38% on Ni, 8% on W"], "r²SCAN+rVV10 with spin–orbit coupling": ["0.07: filled", "0.42: empty", "0.45: empty", "0.61: empty", "0.66: empty", "0.75: empty", "0.87: empty", "0.96: empty"]}, "charge_correction_eV": 0.73, "nearest_atoms": ["Ni 0.00 0.00 0.18", "S 1.18 -1.26 1.57", "S -2.04 -1.23 1.30", "S -0.45 1.66 1.60", "S 1.07 -1.20 -1.37", "S -0.45 1.53 -1.39", "S -2.32 -1.40 -1.74", "W 1.15 2.56 0.07", "W 2.81 -0.35 0.07", "W -3.74 -0.42 -0.13", "W 1.14 -3.16 0.02", "W -2.08 2.54 0.02", "W -2.15 -3.16 -0.12", "S 2.77 1.55 1.59", "S 2.74 1.54 -1.46"], "next_states_found": [{"higher_by_eV": {"HSE06": 0.03}, "net_spin_μB": 3, "structure": "One Ni lies 0.09 Å sideways from a site of W, with 6 S at 2.43 (×2) and 2.45 (×4) Å and 6 W at 3.21 (×2), 3.25 (×2) and 3.36 (×2) Å."}, {"higher_by_eV": {"HSE06": 0.14}, "net_spin_μB": 1, "structure": "One Ni lies 0.13 Å sideways from a site of W, with 6 S at 2.42 (×2) and 2.46 (×4) Å and 6 W at 3.19 (×2), 3.25 (×2) and 3.40 (×2) Å. Its moments are opposed (a broken-symmetry state), so this isn't a true gap between multiplets."}]}, {"charge": 0, "method": "HSE06", "net_spin_μB": 0, "structure": "One Ni lies 0.17 Å along the normal and 0.61 Å sideways from a site of W, with 5 S at 2.22 (×4) and 2.60 Å and 4 W at 2.80 (×2) and 3.35 (×2) Å. From it, that site's other neighbours are 1 S at 3.30 Å.", "largest_moments_μB": ["W 0.39", "W -0.39", "W 0.24", "W -0.24"], "Bader_charges_e": ["Ni +0.56"], "one_electron_levels_in_the_gap_eV": {"HSE06": ["0.26: up, filled, 61% on W, 36% on S", "1.18: up, empty, 48% on W, 37% on S, 15% on Ni", "1.33: up, empty, 62% on W, 32% on S, 6% on Ni", "0.26: down, filled, 61% on W, 36% on S", "1.18: down, empty, 48% on W, 37% on S, 15% on Ni", "1.33: down, empty, 62% on W, 32% on S, 6% on Ni"], "r²SCAN+rVV10 with spin–orbit coupling": ["0.27 (×2): filled", "0.79 (×2): empty", "0.85 (×2): empty", "1.12 (×2): empty"]}, "nearest_atoms": ["Ni 0.00 0.00 0.18", "S -2.04 -1.18 1.29", "S -0.50 1.65 1.58", "S 1.18 -1.26 1.58", "S -0.50 1.51 -1.37", "S 1.05 -1.19 -1.37", "S -2.33 -1.35 -1.73", "W 2.78 -0.34 0.07", "W 1.09 2.58 0.07", "W -3.78 -0.34 -0.12", "W -2.19 -3.11 -0.12", "W 1.12 -3.15 0.02", "W -2.17 2.54 0.02", "S 2.72 1.57 1.59", "S 2.69 1.55 -1.46"], "next_states_found": [{"higher_by_eV": {"HSE06": 0.0}, "net_spin_μB": 4, "structure": "One Ni lies 0.09 Å sideways from a site of W, with 6 S at 2.44 (×4) and 2.45 (×2) Å and 6 W at 3.18 (×2), 3.31 (×2) and 3.33 (×2) Å."}, {"higher_by_eV": {"HSE06": 0.03}, "net_spin_μB": 2, "structure": "One Ni lies 0.16 Å along the normal and 0.59 Å sideways from a site of W, with 5 S at 2.23 (×4) and 2.66 Å and 4 W at 2.81 (×2) and 3.35 (×2) Å. From it, that site's other neighbours are 1 S at 3.29 Å."}]}, {"charge": -1, "method": "HSE06", "net_spin_μB": 3, "structure": "One Ni lies 0.29 Å along the normal and 0.39 Å sideways from a site of W, with 5 S at 2.31 (×2) and 2.43 (×3) Å and 4 W at 2.95 (×2) and 3.33 (×2) Å. From it, that site's other neighbours are 1 S at 3.21 Å.", "largest_moments_μB": ["Ni 1.34", "W 0.37", "W 0.37", "W 0.28", "W 0.28", "W -0.18", "W -0.18"], "Bader_charges_e": ["Ni +0.74"], "one_electron_levels_in_the_gap_eV": {"HSE06": ["0.05: up, filled, 76% on S, 15% on Ni, 9% on W", "0.43: up, filled, 57% on W, 39% on S", "0.59: up, filled, 58% on W, 38% on S", "1.35: up, empty, 59% on W, 35% on S, 7% on Ni", "0.18: down, filled, 64% on S, 27% on W, 9% on Ni", "1.44: down, empty, 61% on W, 34% on S, 6% on Ni", "1.69: down, empty, 67% on W, 29% on S"], "r²SCAN+rVV10 with spin–orbit coupling": ["0.03: filled", "0.09: filled", "0.42: filled", "0.46: filled", "0.63: filled", "0.98 (×2): empty", "1.16: empty", "1.35: empty"]}, "charge_correction_eV": 0.78, "nearest_atoms": ["Ni 0.00 0.00 -0.30", "S -1.90 -1.10 -1.33", "S -0.36 1.84 -1.65", "S 1.41 -1.24 -1.65", "S -0.35 1.69 1.41", "S 1.29 -1.15 1.41", "S -2.16 -1.25 1.72", "W 2.93 -0.24 -0.08", "W 1.25 2.66 -0.08", "W -3.62 -0.24 0.12", "W -2.02 -3.01 0.12", "W -1.96 2.68 -0.02", "W 1.35 -3.04 -0.02", "S 2.88 1.66 -1.59", "S 2.84 1.64 1.45"], "next_states_found": [{"higher_by_eV": {"HSE06": 0.02}, "net_spin_μB": 5, "structure": "One Ni lies on a site of W, with 6 S at 2.43 Å and 6 W at 3.28 Å."}, {"higher_by_eV": {"HSE06": 0.08}, "net_spin_μB": 1, "structure": "One Ni lies 0.71 Å sideways from a site of W, with 4 S at 2.21 Å and 4 W at 2.74 (×2), 3.33 and 3.35 Å. From it, that site's other neighbours are 2 S at 3.13 Å. Its moments are opposed (a broken-symmetry state), so this isn't a true gap between multiplets."}]}, {"charge": -2, "method": "HSE06", "net_spin_μB": 4, "structure": "One Ni lies 0.29 Å along the normal and 0.39 Å sideways from a site of W, with 5 S at 2.30 (×2), 2.42 (×2) and 2.44 Å and 4 W at 2.96 (×2) and 3.32 (×2) Å. From it, that site's other neighbours are 1 S at 3.21 Å.", "largest_moments_μB": ["Ni 1.46", "W 0.38", "W 0.38", "W 0.32", "W 0.32", "S 0.14", "S 0.14"], "Bader_charges_e": ["Ni +0.77"], "one_electron_levels_in_the_gap_eV": {"HSE06": ["0.05: up, filled, 84% on S, 11% on W, 5% on Ni", "0.27: up, filled, 74% on S, 16% on Ni, 11% on W", "0.54: up, filled, 54% on W, 42% on S", "0.68: up, filled, 55% on W, 39% on S, 5% on Ni", "0.97: up, filled, 59% on W, 35% on S, 6% on Ni", "0.42: down, filled, 59% on S, 30% on W, 11% on Ni", "1.69: down, empty, 59% on W, 36% on S, 5% on Ni", "1.80: down, empty, 69% on W, 27% on S"], "r²SCAN+rVV10 with spin–orbit coupling": ["0.18: filled", "0.30: filled", "0.62: filled", "0.70: filled", "0.83 (×2): filled", "1.26 (×2): empty"]}, "charge_correction_eV": 3.09, "nearest_atoms": ["Ni 0.00 0.00 -0.30", "S -1.92 -1.11 -1.33", "S -0.35 1.83 -1.65", "S 1.41 -1.22 -1.66", "S -0.34 1.68 1.41", "S 1.28 -1.13 1.41", "S -2.17 -1.25 1.71", "W 2.94 -0.19 -0.08", "W 1.30 2.64 -0.08", "W -1.94 2.68 -0.02", "W 1.35 -3.01 -0.02", "W -3.63 -0.25 0.11", "W -2.04 -3.02 0.11", "S 2.91 1.68 -1.60"], "next_states_found": [{"higher_by_eV": {"HSE06": 0.03}, "net_spin_μB": 2, "structure": "One Ni lies 0.27 Å along the normal and 0.44 Å sideways from a site of W, with 5 S at 2.30, 2.32, 2.40, 2.42 and 2.49 Å and 4 W at 2.90, 2.93, 3.30 and 3.35 Å. From it, that site's other neighbours are 1 S at 3.23 Å. Its moments are opposed (a broken-symmetry state), so this isn't a true gap between multiplets."}, {"higher_by_eV": {"HSE06": 0.06}, "net_spin_μB": 0, "structure": "One Ni lies 0.75 Å sideways from a site of W, with 4 S at 2.20 Å and 4 W at 2.72 (×2) and 3.35 (×2) Å. From it, that site's other neighbours are 2 S at 3.17 Å. Its moments are opposed (a broken-symmetry state), so this isn't a true gap between multiplets."}]}], "lowest_neutral_shapes_of_the_search": [{"method": "r²SCAN+rVV10, roughly, in the small cell", "above_the_lowest_eV": 0.0, "net_spin_μB": 0, "structure": "One Ni lies 0.23 Å along the normal and 0.61 Å sideways from a site of W, with 5 S at 2.23 (×4) and 2.51 Å and 4 W at 2.80 (×2) and 3.37 (×2) Å. From it, that site's other neighbours are 1 S at 3.35 Å."}, {"method": "r²SCAN+rVV10, roughly, in the small cell", "above_the_lowest_eV": 0.07, "net_spin_μB": 2, "structure": "One Ni lies 0.65 Å sideways from a site of W, with 4 S at 2.22 Å and 4 W at 2.76 (×2) and 3.33 (×2) Å. From it, that site's other neighbours are 2 S at 3.07 and 3.11 Å."}, {"method": "r²SCAN+rVV10, roughly, in the small cell", "above_the_lowest_eV": 0.19, "net_spin_μB": 4, "structure": "One Ni lies 0.11 Å sideways from a site of W, with 6 S at 2.41 (×4) and 2.47 (×2) Å and 6 W at 3.17 (×2), 3.29 (×2) and 3.36 (×2) Å."}], "run_times": ["r²SCAN+rVV10 single point in our DFT code (48 atoms): 14 s on 4 vCPUs (AMD EPYC).", "r²SCAN+rVV10 rough relaxations of the search, up to eight in turn, in our DFT code, 27 runs (48 atoms): 64 to 1,105 s each on 4 vCPUs (AMD EPYC 9755).", "relaxations with a learned potential, and not DFT (48 atoms): 9 s on one shared H100.", "r²SCAN+rVV10 single point in our DFT code, 6 runs (108 atoms): 24 to 196 s each on 16 vCPUs (AMD EPYC, AMD EPYC 9755, Intel Xeon 6975P-C).", "r²SCAN+rVV10 relaxation in our DFT code, 21 runs (108 atoms): 83 to 258 s each on 16 vCPUs (AMD EPYC 9755, Intel Xeon 6975P-C).", "HSE06 single point in our DFT code (108 atoms): 12 s on one H200.", "HSE06 relaxation in our DFT code, 24 runs (108 atoms): 12 to 59 s each on one H100.", "HSE06 search for a lower electronic state in our DFT code, 9 runs (108 atoms): 39 to 122 s each on one H100.", "r²SCAN+rVV10 search for a lower electronic state in our DFT code, 5 runs (108 atoms): 577 to 1,290 s each on 16 vCPUs (AMD EPYC 9755, Intel Xeon 6975P-C).", "screened hybrid single point in our DFT code (108 atoms): 218 s on 32 vCPUs (AMD EPYC).", "screened hybrid single point with a search for a lower electronic state in our DFT code, 4 runs (108 atoms): 76 to 99 s each on one H100.", "rev-vdW-DF2 single point in our DFT code (108 atoms): 20 s on 16 vCPUs (AMD EPYC).", "rev-vdW-DF2 relaxation with a search for a lower electronic state in our DFT code, 4 runs (108 atoms): 272 to 366 s each on 16 vCPUs (AMD EPYC 9755).", "r²SCAN+rVV10 spin–orbit single point in our DFT code (108 atoms): 127 s on 32 vCPUs (Intel Xeon).", "r²SCAN+rVV10 spin–orbit single point with a search for a lower electronic state in our DFT code, 4 runs (108 atoms): 35 to 41 s each on one H100."]}